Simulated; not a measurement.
{"fragment": "NH2", "formula": "H2N", "covered_by": "NH*, 6 in the cell, or 6.4 a nm²", "face": "NiAl(110)", "about": "Part of a network of reactions for the thermal atomic layer deposition of NiAl on itself. The slab was cut from the crystal at rev-vdW-DF2's lattice (a = 2.881 Å), and is 6.2 Å thick, with its lowest 50% of atoms held and Al and Ni outermost. In rev-vdW-DF2 it had the lowest surface energy of 8 endings of 5 low-index faces that aren't polar, each in its smallest cell, at chemical potentials midway between those of the film's equilibria with its two neighbouring solids. In rev-vdW-DF2's tests of this slab with Cl, CO and an adatom, a finer k-mesh than the energies' moved an energy of adsorption by up to 0.02 eV (1.2%), a wider cell (where the site was the same) by 0.01 eV (1.1%), and more held layers by 0.04 eV (2.9%), where the percentages are of those energies' mean size.", "method": "Plane-wave PAW DFT in our DFT code. rev-vdW-DF2 made the structures and vibrations, from starts that learned potentials proposed, and r²SCAN+rVV10, optB88-vdW and RPBE are single points on those structures. optB88-vdW is close kin to rev-vdW-DF2, so their agreement shows little. RPBE has no dispersion, so it binds large fragments too weakly, to the slab and to each other. A star marks what is adsorbed. Energies are electronic, with no zero-point energy unless they say so. PET-MAD ran with D3 dispersion. The slab is Al32Ni32, with its lowest 32 atoms held, in a cell of 0.94 nm² by 22.5 Å, with a dipole correction. Its k-mesh is 2×2 shifted for structures and 3×3 for energies, which are extrapolated from a Gaussian smearing of 0.2 eV. Each energy had a search for lower electronic states. rev-vdW-DF2's also tested for a magnet, and the other methods have spin only where it found one. In a bond or a structure the slab's atoms are marked (s) and the layer's (l), and z is from the slab's highest atom under the layer alone. Atoms count as bonded within 1.22 times the sum of their covalent radii plus 0.1 Å, and hollows of different stacking aren't told apart. Wavenumbers are with the slab held still, so by the reduced mass the stretch of a bond to one of its atoms is too low, by up to about half where that atom is much the lighter. The layer is held still too, so the stretch of a heavy atom's bond to one of its light atoms can be several times too low. The layer's copies are spectators, and whatever the equation names is added to them. Every structure has that same count, which stay whole on the slab but are arranged anew, and its energy is taken against the layer alone, as its own search arranged it, which needn't be the lowest way. What is added can squeeze the spectators into the rest of a small cell, which can cost more than on a wide face at this coverage. Only a metal atom that is added, bare or in a complex, may bond to spectators, and not if one of its ligands is their like. Any other bond to one counts as another species, and so as another step. Whether such a layer would form, or last at a process's temperature, isn't tested here.", "the_layer_alone_in_rev-vdW-DF2": {"copies_by_their_bonds": {"N to 2 Al and 1 Ni": 6}}, "known_errors": ["Against 9 binding energies of H, O and small molecules on Ru, Rh and Ir, derived from measurements, the mean absolute error was 0.33 eV (29% of the mean size) in rev-vdW-DF2, 0.49 (43%) in r²SCAN+rVV10, 0.33 (29%) in optB88-vdW and 0.29 (25%) in RPBE. In rev-vdW-DF2, all of them were too strong. RPBE's error is mostly that of NH₃ and two alkanes, which it binds too weakly or not at all. In rev-vdW-DF2, 7 differences between them of over 0.2 eV (0.61 on average) were 25% off, and 100% had the right sign. So rev-vdW-DF2 missed our pass mark (0.2 eV and 25%, with differences under 50% off and 85% right in sign). Trends between faces are barely tested. No measured case had a halogen, a precursor or a large ligand, or was on Mo or a compound.", "That check is of clean faces. Among spectators only two values were checked, water's binding among O on Ru and CO's barrier to burning among O on Rh (with 0.44 of a layer, against the measured 0.5), and the mean absolute error was 0.18 eV (20% of the mean size) in rev-vdW-DF2, 0.33 (37%) in r²SCAN+rVV10, 0.18 (21%) in optB88-vdW and 0.27 (30%) in RPBE. These are too few for a pass.", "A lower arrangement may exist. A fragment that is no step's reactant has seldom had such a start.", "Of 161 random states and tops on covered faces, a search twice as long from another seed found one lower by over 0.1 eV for 29 (18%), by 1.12 eV at most, and only a higher one for 25. It found one for 1 of the 2 that had none.", "In 14 random cases with no spin in the narrower cells, VASP's r²SCAN+rVV10 gave the saddles' heights over their two ends within 0.008 eV of this program's on average (1.0% of their mean size), and 0.04 eV at worst."], "search": "The learned potential PET-MAD relaxed 72 starts, and then 32 changes to the lowest. Some were set aside, as a spectator broke up (12 starts). Another learned potential relaxed the lowest again. DFT relaxed 5 of the proposed structures.", "reaction": "NH3(g) → NH2* + 0.5 H2(g)", "its_energy_eV": {"covered": {"rev-vdW-DF2": -0.45, "r²SCAN+rVV10": -0.59, "optB88-vdW": -0.49, "RPBE": 0.11, "range": "0.70 eV, 171% of their mean size (0.14 eV without RPBE)", "signs": "differ, but only by RPBE's"}, "clean": {"rev-vdW-DF2": -0.45, "r²SCAN+rVV10": -0.46, "optB88-vdW": -0.53, "RPBE": 0.02}}, "rise_from_the_clean_face_eV": {"rev-vdW-DF2": 0.0, "r²SCAN+rVV10": -0.13, "optB88-vdW": 0.03, "RPBE": 0.09, "range": "0.22 eV, of values near zero (0.16 eV without RPBE)", "signs": "differ, but only by RPBE's"}, "in_rev-vdW-DF2": {"bonded": "N to 1 Al and 1 Ni", "bonded_on_the_clean_face": "N to 2 Al", "bonds_to_the_slab_Å": {"N1–Al(s)": [1.92], "N1–Ni(s)": [2.06]}, "own_bonds_Å": {"N1–H2": 1.02, "N1–H3": 1.02}, "bader_charge_e": -0.69, "bader_charges_e": {"N1": -1.38, "H2": 0.34, "H3": 0.35}, "work_function_eV": {"the_layer_alone": 3.47, "with_it": 3.24}, "wavenumbers_cm-1": "206 284 467 622 656 683 1504 3340 3424", "to_the_nearest_spectators_Å": ["H3–N(l) 2.47", "H2–N(l) 2.79", "N1–N(l) 3.75"], "structure_Å": "N1 0.00 0.00 1.14; H2 -0.10 -0.80 1.77; H3 -0.19 0.85 1.68; Al(s) 1.37 0.06 -0.21; Ni(s) -1.13 -0.01 -0.58; N(l) -0.41 3.15 0.81; N(l) -1.57 -2.96 0.78; N(l) -3.28 1.77 0.81"}, "run_times": ["a search for a fragment's layers with the learned potential PET-MAD (96 atoms): 1,318 s on 16 vCPUs (AMD EPYC).", "anneals by molecular dynamics, and relaxations with a learned potential, and not DFT (76 atoms): 93 s on one shared H100.", "relaxations with a learned potential, and not DFT, 2 runs (76 to 79 atoms): 1 s each on one shared H100.", "rev-vdW-DF2 relaxation of a slab in our DFT code, 10 runs (76 to 79 atoms): 26 to 72 s each on 16 vCPUs (AMD EPYC, Intel Xeon).", "rev-vdW-DF2 single point on a slab in our DFT code, with a search for lower electronic states, 4 runs (76 to 79 atoms): 14 to 200 s each on 16 vCPUs (AMD EPYC, Intel Xeon).", "a search for a fragment's poses with the learned potential PET-MAD (67 atoms): 60 s on 16 vCPUs (AMD EPYC).", "a search for a fragment's poses among spectators with the learned potential PET-MAD (79 atoms): 245 s on 16 vCPUs (AMD EPYC).", "r²SCAN+rVV10 single point on a slab in our DFT code, with a search for lower electronic states, 2 runs (76 to 79 atoms): 74 to 80 s each on 16 vCPUs (AMD EPYC).", "optB88-vdW single point on a slab in our DFT code, with a search for lower electronic states, 2 runs (76 to 79 atoms): 23 to 34 s each on 16 vCPUs (AMD EPYC).", "RPBE single point on a slab in our DFT code, with a search for lower electronic states, 2 runs (76 to 79 atoms): 21 to 35 s each on 16 vCPUs (AMD EPYC).", "rev-vdW-DF2 force constants of an adsorbate by finite differences in our DFT code (79 atoms): 225 s on 16 vCPUs (AMD EPYC)."]}